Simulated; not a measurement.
{"formula": "Rb3GaO3", "space_group": "C2/m", "property": "dielectric response", "method": {"name": "r²SCAN perturbation theory, at 0 K", "program": "dft", "known_error": "In our tests against measurements, in r²SCAN, electronic permittivities of main-group and closed-shell compounds were typically 4% too high (65 crystals), and static ones under 20 were 4% off (85, mostly measured at room temperature)."}, "notes": ["The indices and the reflectance, at normal incidence, hold well below the gap and above the vibrations, and the polarisability is by Clausius and Mossotti's relation. A single permittivity is a mean over directions, and the single index and the reflectance follow from the mean electronic permittivity. The principal indices are listed lowest first, and the birefringence is their spread.", "Tensors have x along a and y in the plane of a and b, and a Born tensor is that of the atom at its site's listed position, with a row for each direction of the field. An element's sites are numbered in the structure's order.", "The listed frequencies are harmonic, at Γ and transverse, with each degenerate set given once. Stability away from Γ wasn't calculated.", "The remaining notes are on the crystal's structure and ground state.", "The gap in r²SCAN is typically 20 to 30% too narrow, by our tests."], "structure": {"cell": {"a": 7.403, "b": 11.461, "c": 6.795, "beta": 103.7}, "sites": [["Rb", "4g", 0, 0.1935, 0], ["Rb", "4h", 0, 0.2624, 0.5], ["Rb", "4i", 0.3719, 0, 0.1539], ["Ga", "4i", 0.1644, 0, 0.6483], ["O", "4i", 0.097, 0, 0.356], ["O", "8j", 0.2163, 0.368, 0.2342]], "relaxed_in": "r²SCAN", "starting_structure": "a calculated one from the Materials Project"}, "values": {"static_permittivity": 8.92, "electronic_permittivity": 2.91, "ionic_permittivity": 6.01, "refractive_index": 1.7, "principal_refractive_indices": [1.671, 1.706, 1.736], "birefringence": 0.066, "reflectance_below_the_gap": 0.068, "electronic_polarisability_Å3_per_formula_unit": 13.0, "static_permittivity_tensor": [[7.98, 0, -0.09], [0, 10.2, 0], [-0.09, 0, 8.59]], "electronic_permittivity_tensor": [[2.89, 0, 0.11], [0, 2.91, 0], [0.11, 0, 2.92]], "born_charges_e": [{"site": "Rb1", "mean": 1.22, "tensor": [[1.14, 0, -0.01], [0, 1.25, 0], [-0.04, 0, 1.27]]}, {"site": "Rb2", "mean": 1.16, "tensor": [[1.22, 0, -0.03], [0, 1.18, 0], [0.01, 0, 1.07]]}, {"site": "Rb3", "mean": 1.2, "tensor": [[1.37, 0, -0.04], [0, 1.02, 0], [-0.04, 0, 1.2]]}, {"site": "Ga", "mean": 2.22, "tensor": [[2.11, 0, 0.64], [0, 2.31, 0], [0.67, 0, 2.25]]}, {"site": "O1", "mean": -1.94, "tensor": [[-2.17, 0, 0.01], [0, -1.45, 0], [-0.05, 0, -2.18]]}, {"site": "O2", "mean": -1.93, "tensor": [[-1.83, -0.23, -0.29], [-0.21, -2.16, -0.19], [-0.27, -0.22, -1.81]]}], "infrared_active_frequencies_cm-1": [50, 73, 76, 87, 93, 113, 115, 126, 143, 193, 208, 264, 286, 324, 472, 493, 590, 608], "permittivity_that_each_adds": [0.25, 0.19, 1.18, 0.32, 0.31, 0.37, 0.45, 0.58, 0.61, 0.19, 0.01, 0.28, 0.46, 0.2, 0.2, 0.22, 0.16, 0.03], "other_optical_frequencies_cm-1": [45, 59, 71, 73, 86, 89, 91, 108, 126, 127, 151, 153, 223, 241, 241, 256, 344, 434, 570, 582, 632], "highest_polar_longitudinal_frequency_cm-1": 644}, "ground_state": {"method": "r²SCAN", "program": "dft", "energy_above_hull_meV_per_atom": 0, "magnetic_order": "none"}, "notes_on_the_results": {"notes": ["Of the 6.01 that the ions add to the mean permittivity, 1.18 comes from the vibration at 76 cm⁻¹ (kinetic energy 65% Rb, 19% Ga and 16% O), 0.61 from that at 143 cm⁻¹ (51% Rb, 32% Ga and 17% O) and 0.58 from that at 126 cm⁻¹ (73% Rb, 15% Ga and 13% O). The lowest vibration that adds 0.1 or more is at 50 cm⁻¹ (96% Rb), and adds 0.25. The polar vibrations' mean frequency, weighted by what each adds and taken over inverse squares, is 103 cm⁻¹.", "The lowest optical vibration's kinetic energy is 98% Rb, and the highest one's 93% O.", "The structure's symmetry forbids piezoelectricity."]}, "run_times": {"this_property": ["r²SCAN DFPT Γ-point phonons, permittivity and Born charges with their ground state (14 atoms, 36 k-points, further k-points of its own for the field's response): 20 s on 16 vCPUs (AMD EPYC)."]}}